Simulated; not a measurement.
{"formula": "Zr2FeIr", "space_group": "Fm-3m", "property": "Bader charges", "method": {"name": "r²SCAN, with Bader's analysis of the density", "program": "our DFT code", "known_error": "In our tests on over 100 crystals, our DFT code's and VASP's mean charges of an element differed by 0.01 e in the median, and by about 0.3 e at most, in perchlorates, where our DFT code's match a calculation with all the electrons."}, "notes": ["A Bader charge is not an oxidation state: in a salt it's usually smaller, and in an alloy it also counts how the atoms share the space.", "Our own script averages the atoms' charges, and gives any maximum of the density on a bond between two like atoms of a non-metal or metalloid to those atoms.", "Electrons between the atoms, as in an electride, count as an atom's unless the density has a maximum there.", "The values leave out spin–orbit coupling.", "The remaining notes are on the crystal's structure and ground state.", "r²SCAN puts the magnetic metals Cr, Fe and Co too low in energy beside many of their compounds, so one that has been made can seem unstable, most of all where that element is among its competing phases.", "r²SCAN can give a metal moments that are too large, or that the real one lacks, and can choose the wrong order."], "values": {"mean_charges_e": {"Zr": 1.53, "Fe": -0.73, "Ir": -2.33}, "mean_basin_volumes_Å3": {"Zr": 13.4, "Fe": 16.5, "Ir": 25.6}}, "structure": {"cell": {"a": 6.511}, "sites": [["Zr", "8c", 0.25, 0.25, 0.25], ["Fe", "4a", 0, 0, 0], ["Ir", "4b", 0.5, 0.5, 0.5]], "relaxed_in": "r²SCAN", "starting_structure": "a calculated one from the Alexandria database"}, "ground_state": {"method": "r²SCAN", "program": "our DFT code", "energy_above_hull_meV_per_atom": 59, "magnetic_order": "ferromagnetic"}, "run_times": {"this_property": ["Our DFT code, r²SCAN single point with Bader charges (4 atoms, 3,456 k-points, spin-polarised): 41 s on 4 vCPUs (AMD EPYC)."]}}